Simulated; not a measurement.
{"formula": "Rb12NpO7", "space_group": "R-3", "property": "relaxed structure and formation energy", "method": {"name": "r²SCAN+rVV10", "program": "dft", "known_error": "On compounds of Pa to Cm in our tests, with or without rVV10, it missed over 50 measured formation enthalpies by 0.07 to 0.08 eV per atom and 147 volumes by 2.2% on average."}, "notes": ["A learned potential took the relaxation's first steps, and DFT finished it. No distortion of lower symmetry was looked for, except any that an order of spins or orbitals brings, so the crystal may be unstable against one.", "The values with spin–orbit coupling rest on a further run, with no atom moved and the spins started along c. All the others leave it out. With Pa to Cm we haven't tested the coupling's effect on the formation energy against measurement, and it can differ much between functionals and between programs.", "The hull is built from a list of measured and predicted phases of these elements, in the same method. Most of those were relaxed by a learned potential and then loosely by DFT, which in a few left the potential's cell as it was.", "In our tests the cohesive energies of Th to Cm missed by up to 1 eV per atom.", "A label such as Rb1 counts that element's sites, in the structure's order.", "The formation energy is relative to bcc Rb, α-Np and O₂ molecules.", "Our list of phases has no other structure of this formula, so none was compared.", "A partly filled 5f shell has several states in r²SCAN, and a calculation can end in one that is up to 0.1 eV per atom above the lowest, with another gap and another ranking of the magnetic orders. In our tests, r²SCAN's volumes for metals with moments on uranium, plutonium or americium ran from 6% too small to 15% too large.", "The moments on neptunium are the spins alone, without the orbital moment, which opposes the spin and is usually as large or larger. The real moments on neptunium, and their order, may be quite different, and in many such metals they vanish.", "Neptunium has no stable isotope, so this crystal is radioactive.", "Without a U, r²SCAN+rVV10 can turn an insulating oxide or halide with moments into a metal.", "r²SCAN+rVV10 can give a metal moments that are too large, or that the real one lacks, and can choose the wrong order."], "caution": "Some of these results are doubtful; see the notes after them.", "values": {"formation_energy_eV_per_atom": -1.515, "energy_above_hull_meV_per_atom": 24, "cohesive_energy_eV_per_atom": 3.26, "band_gap_eV": 0.0, "states_at_fermi_level_per_eV_per_atom": 0.09, "unenhanced_sommerfeld_coefficient_mJ_per_K2_per_mol_of_atoms": 0.22, "density_g_per_cm3": 2.89, "volume_Å3_per_atom": 39.54, "magnetic_order": "antiferromagnetic", "kind_of_order_is_decided_in_this_method": true, "net_moment_μB_per_formula_unit": 0.0, "formation_energy_with_spin_orbit_eV_per_atom": -1.529, "band_gap_with_spin_orbit_eV": 0.0, "states_at_fermi_level_with_spin_orbit_per_eV_per_atom": 0.1, "dimensions_of_bonding": 1, "is_polar": false, "nearest_neighbours_Å": {"Np–O": 2.09, "Rb–O": 2.7}, "neighbours": {"Rb1": "3 O (1 at 2.70 and 2 at 2.81 Å) [RbO₃, with angles of 64 and 99°]", "Rb2": "2 O at 2.71 Å (65° apart)", "Np": "6 O at 2.09 Å [NpO₆ octahedron]", "O1": "6 Rb at 2.70 Å", "O2": "1 Np at 2.09 Å and 4 Rb (2 at 2.71 and 2 at 2.81 Å)"}, "shortest_distances_of_other_pairs_Å": {"Rb–Rb": 3.57, "Rb–Np": 3.77}, "lowest_mixture_of_other_formulas": [{"formula": "Rb6NpO6", "space_group": "R-3", "share_of_atoms": 0.65, "formation_energy_eV_per_atom": -2.103, "structure_is_by_analogy": true}, {"formula": "Rb9O2", "space_group": "P2_1/m", "share_of_atoms": 0.275, "formation_energy_eV_per_atom": -0.624, "structure_is_from": "the Materials Project"}, {"formula": "Rb", "share_of_atoms": 0.075}], "energy_above_that_mixture_meV_per_atom": 24}, "structure": {"cell": {"a": 16.567, "c": 9.98}, "sites": [["Rb", "18f", 0.0416, 0.1397, 0.3245], ["Rb", "18f", 0.0679, 0.8143, 0.0093], ["Np", "3a", 0, 0, 0], ["O", "3b", 0, 0, 0.5], ["O", "18f", 0.0349, 0.1169, 0.8813]], "relaxed_in": "r²SCAN+rVV10", "before_relaxation": {"source": "a guess, made by putting other elements into another crystal's structure, and relaxing or resizing it with learned potentials", "space_group": "R-3", "cell": {"a": 16.601, "c": 10.187}, "sites": [["Rb", "18f", 0.0407, 0.139, 0.3218], ["Rb", "18f", 0.0644, 0.8109, 0.0043], ["Np", "3a", 0, 0, 0], ["O", "3b", 0, 0, 0.5], ["O", "18f", 0.0344, 0.1166, 0.883]]}}, "notes_on_the_results": {"notes": ["The states at the Fermi level are averaged over about 0.1 eV. Its bands overlap so little that this average may be what gives it most of them, so they and the Sommerfeld coefficient are only rough.", "The strongest bonds, judged by their lengths, form chains, and the shortest contact between those is Rb–Rb at 4.62 Å.", "The relaxed crystal is itself among the listed phases, one built by analogy with a form of Rb₁₂PaO₇.", "In its magnetic order, a distortion strains the crystal by up to 0.9% and shifts atoms by up to 0.05 Å, which is averaged out in the structure that is given.", "It has no gap, as the valence and conduction bands overlap, by at least 0.08 eV. DFT can miss strong correlation in the 5f bands of neptunium, so the real states at the Fermi level may be quite different.", "With spin–orbit coupling it has no gap, as the valence and conduction bands overlap by at least 0.10 eV. Without it there is none, as they overlap by at least 0.08 eV. The two overlaps come from different k-points, so a change in them needn't all be the coupling's."]}, "run_times": {"relaxation_and_ground_state": ["The learned potential PET-OMat, first guess at the structure, which DFT may not use (20 atoms): 11 s on 4 vCPUs (AMD EPYC).", "r²SCAN+rVV10 single point, 10 runs: from 24 s (20 atoms, 54 k-points, spin-polarised, light settings) to 4.6 min (40 atoms, 32 k-points, spin-polarised, light settings) on 16 vCPUs, summing to 18 min.", "r²SCAN+rVV10 single point, 2 runs (40 atoms, 32 k-points, spin-polarised, light settings): 11 to 18 min each on 32 vCPUs (Intel Xeon).", "r²SCAN+rVV10 relaxation, 5 runs (spin-polarised): from 80 s (20 atoms, 5×5×5 k-mesh, 2 steps) to 59 min (40 atoms, 60 k-points, 8 steps) on 16 vCPUs, summing to 1.9 h.", "r²SCAN+rVV10 single point with band energies, 3 runs (40 atoms, 60 k-points, spin-polarised): from 7.0 min (bands at 22 k-points) to 12 min (bands at 107 k-points) on 16 vCPUs (AMD EPYC), summing to 26 min.", "r²SCAN+rVV10 single point with density of states (40 atoms, 12 k-points, 96-point k-mesh for the density of states, spin-polarised): 4.5 min on 16 vCPUs (AMD EPYC).", "r²SCAN+rVV10+SOC single point with density of states (40 atoms, 12 k-points, 96-point k-mesh for the density of states): 45 min on 16 vCPUs (AMD EPYC).", "r²SCAN+rVV10+SOC single point with band energies (40 atoms, 12 k-points, bands at 14 k-points): 31 min on 16 vCPUs (AMD EPYC).", "Together these used 80 vCPU-hours."]}}